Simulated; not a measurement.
{"formula": "YSc2Al2", "space_group": "P4/mbm", "property": "relaxed structure and formation energy", "method": {"name": "r²SCAN", "program": "dft", "known_error": "On alloys and other crystals with few anions or none in our tests, it missed measured formation enthalpies by 0.05 eV per atom and volumes by 1.5% on average. Its competing phases and elements may have used any of our builds. Put on one zero, their energies agreed within 0.13 meV per atom in nine of ten, but about one magnetic run in fifty ended in another state."}, "notes": ["A learned potential took the relaxation's first steps, and DFT finished it. No distortion of lower symmetry was looked for, except any that an order of spins or orbitals brings, so the crystal may be unstable against one.", "The hull is built from a list of measured and predicted phases of these elements, in the same method. Most of those were relaxed by a learned potential and then loosely by DFT, which in a few left the potential's cell as it was.", "In our tests the cohesive energies of 22 transition metals missed by 0.4 eV per atom on average, and a compound carries its elements' errors in proportion.", "The states at the Fermi level are averaged over about 0.1 eV.", "The formation energy is relative to hcp Y (ferromagnetic in r²SCAN, unlike the real metal; the moments lower that metal by about 40 meV per Y atom), hcp Sc (ferromagnetic in r²SCAN, unlike the real metal; the moments lower that metal by about 40 meV per Sc atom) and fcc Al.", "Our list of phases has no other structure of this formula, so none was compared."], "caution": "Some of these results are doubtful; see the notes after them.", "values": {"formation_energy_eV_per_atom": -0.348, "energy_above_hull_meV_per_atom": 69, "cohesive_energy_eV_per_atom": 4.22, "band_gap_eV": 0.0, "states_at_fermi_level_per_eV_per_atom": 0.96, "unenhanced_sommerfeld_coefficient_mJ_per_K2_per_mol_of_atoms": 2.26, "density_g_per_cm3": 3.4, "volume_Å3_per_atom": 22.75, "magnetic_order": "antiferromagnetic", "kind_of_order_is_decided_in_this_method": false, "net_moment_μB_per_formula_unit": 0.0, "dimensions_of_bonding": 3, "is_polar": false, "nearest_neighbours_Å": {"Al–Al": 2.7, "Sc–Al": 2.92, "Y–Al": 3.22}, "neighbours": {"Y": "4 Al at 3.22 Å, 8 Sc at 3.45 Å and 2 Y at 3.50 Å", "Sc": "6 Al (2 at 2.92 and 4 at 2.99 Å), 4 Y at 3.45 Å and 2 Sc at 3.50 Å", "Al": "1 Al at 2.70 Å, 6 Sc (2 at 2.92 and 4 at 2.99 Å) and 2 Y at 3.22 Å"}, "lowest_mixture_of_other_formulas": [{"formula": "Sc2Al", "space_group": "P6_3/mmc", "share_of_atoms": 0.514, "formation_energy_eV_per_atom": -0.376, "structure_is_from": "the Materials Project"}, {"formula": "Y2ScAl3", "space_group": "P6_3/mmc", "share_of_atoms": 0.343, "formation_energy_eV_per_atom": -0.486, "structure_is_from": "our own calculations"}, {"formula": "Y3Al2", "space_group": "I4/mcm", "share_of_atoms": 0.143, "formation_energy_eV_per_atom": -0.4, "structure_is_by_analogy": true}], "energy_above_that_mixture_meV_per_atom": 69}, "structure": {"cell": {"a": 8.058, "c": 3.504}, "sites": [["Y", "2a", 0, 0, 0], ["Sc", "4h", 0.1768, 0.6768, 0.5], ["Al", "4g", 0.3816, 0.8816, 0]], "relaxed_in": "r²SCAN", "before_relaxation": {"source": "a calculated one from the Alexandria database", "space_group": "P4/mbm", "cell": {"a": 8.085, "c": 3.454}, "sites": [["Y", "2a", 0, 0, 0], ["Sc", "4h", 0.1769, 0.6769, 0.5], ["Al", "4g", 0.3811, 0.8811, 0]]}}, "notes_on_the_results": {"notes": ["The magnetic order is undecided, since the lowest states are too close to rank with confidence. DFT often gives a metal weak moments that the real one lacks, so this one's may not be real."]}, "run_times": {"relaxation_and_ground_state": ["The learned potential PET-MAD, first guess at the structure, which DFT may not use (10 atoms): 17 s on 4 vCPUs (Intel Xeon).", "r²SCAN single point, 5 runs (10 atoms): from 12 s (63 k-points, spin-polarised) to 37 s (400 k-points) on 4 vCPUs, summing to 2.0 min.", "r²SCAN single point, 8 runs (spin-polarised): from 6 s (20 atoms, 96 k-points, light settings) to 26 s (10 atoms, 192 k-points, light settings) on 16 vCPUs, summing to 2.6 min.", "r²SCAN relaxation, 3 runs (10 atoms, spin-polarised): from 14 s (400 k-points, 4 steps) to 62 s (400 k-points, 5 steps) on 16 vCPUs, summing to 99 s.", "r²SCAN single point with band energies (10 atoms, 400 k-points, bands at 140 k-points, spin-polarised): 23 s on 16 vCPUs (AMD EPYC).", "Together these used 83 vCPU-minutes."]}}